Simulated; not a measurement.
{"formula": "Hf2MnPt9", "space_group": "P4/mmm", "property": "Bader charges", "method": {"name": "r²SCAN, with Bader's analysis of the density", "program": "our DFT code", "known_error": "In our tests on over 100 crystals, our DFT code's and VASP's mean charges of an element differed by 0.01 e in the median, and by about 0.3 e at most, in perchlorates, where our DFT code's match a calculation with all the electrons."}, "notes": ["Sites are numbered by element in the order of the structure's list, and are given only where an element's atoms differ by 0.05 e or more.", "A Bader charge is not an oxidation state: in a salt it's usually smaller, and in an alloy it also counts how the atoms share the space.", "Our own script averages the atoms' charges, and gives any maximum of the density on a bond between two like atoms of a non-metal or metalloid to those atoms.", "Electrons between the atoms, as in an electride, count as an atom's unless the density has a maximum there.", "The values leave out spin–orbit coupling.", "The remaining notes are on the crystal's structure and ground state.", "r²SCAN can give a metal moments that are too large, or that the real one lacks, and can choose the wrong order."], "caution": "The crystal's structure or ground state is in some doubt; see the notes after the results.", "values": {"mean_charges_e": {"Hf": 2.0, "Mn": 1.11, "Pt": -0.57}, "charges_of_unlike_sites_e": {"Pt1": -0.41, "Pt2": -0.63, "Pt3": -0.64, "Pt4": -0.54}, "mean_basin_volumes_Å3": {"Hf": 11.2, "Mn": 9.9, "Pt": 17.4}}, "structure": {"cell": {"a": 3.984, "c": 11.896}, "sites": [["Hf", "2g", 0, 0, 0.3277], ["Mn", "1a", 0, 0, 0], ["Pt", "1c", 0.5, 0.5, 0], ["Pt", "2e", 0, 0.5, 0.5], ["Pt", "2h", 0.5, 0.5, 0.3323], ["Pt", "4i", 0, 0.5, 0.1643]], "relaxed_in": "r²SCAN", "starting_structure": "a calculated one from the Alexandria database"}, "ground_state": {"method": "r²SCAN", "program": "our DFT code", "energy_above_hull_meV_per_atom": 0, "magnetic_order": "antiferromagnetic", "kind_of_order_is_decided_in_this_method": false}, "notes_on_the_results": {"notes": ["The remaining notes are on the crystal's structure and ground state.", "The magnetic order is undecided, since the lowest states are too close to rank with confidence."]}, "run_times": {"this_property": ["Our DFT code, r²SCAN single point with Bader charges (24 atoms, 324 k-points, spin-polarised): 73 s on 16 vCPUs (AMD EPYC)."]}}